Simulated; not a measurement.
{"formula": "SrAg2ThBr8", "space_group": "P-1", "property": "Bader charges", "method": {"name": "r²SCAN+rVV10, with Bader's analysis of the density", "program": "our DFT code", "known_error": "In our tests on over 100 crystals, our DFT code's and VASP's mean charges of an element differed by 0.01 e in the median, and by about 0.3 e at most, in perchlorates, where our DFT code's match a calculation with all the electrons."}, "notes": ["Sites are numbered by element in the order of the structure's list, and are given only where an element's atoms differ by 0.05 e or more.", "A Bader charge is not an oxidation state: in a salt it's usually smaller, and in an alloy it also counts how the atoms share the space.", "Our own script averages the atoms' charges, and gives any maximum of the density on a bond between two like atoms of a non-metal or metalloid to those atoms.", "The values leave out spin–orbit coupling.", "The remaining notes are on the crystal's structure and ground state.", "r²SCAN+rVV10 puts Cu's and Ag's filled d levels too high, so such a compound's gap is typically 1 to 2 eV too narrow, and can close."], "values": {"mean_charges_e": {"Ag": 0.49, "Sr": 1.6, "Th": 2.45, "Br": -0.63}, "charges_of_unlike_sites_e": {"Br1": -0.67, "Br2": -0.67, "Br3": -0.56, "Br4": -0.61}, "mean_basin_volumes_Å3": {"Ag": 23.4, "Sr": 19.9, "Th": 21.2, "Br": 37.8}}, "structure": {"cell": {"a": 6.795, "b": 6.917, "c": 8.989, "alpha": 71.12, "beta": 89.84, "gamma": 78.94}, "sites": [["Ag", "2i", 0.5185, 0.2977, 0.187], ["Sr", "1a", 0, 0, 0], ["Th", "1b", 0, 0, 0.5], ["Br", "2i", 0.0889, 0.2737, 0.199], ["Br", "2i", 0.1258, 0.2369, 0.6738], ["Br", "2i", 0.3888, 0.7558, 0.5205], ["Br", "2i", 0.4158, 0.7409, 0.0867]], "relaxed_in": "r²SCAN+rVV10", "starting_structure": "a calculated one from the Alexandria database"}, "ground_state": {"method": "r²SCAN+rVV10", "program": "our DFT code", "energy_above_hull_meV_per_atom": 71, "magnetic_order": "none"}, "run_times": {"this_property": ["Our DFT code, r²SCAN+rVV10 single point with Bader charges (12 atoms, 120 k-points): 16 s on 16 vCPUs (Intel Xeon)."]}}